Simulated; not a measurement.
{"what": "The passage of one Au atom through monolayer InSe with one Se vacancy in the upper face.", "series": ["Metals through monolayer InSe with one Se vacancy in the upper face (the metal changes)", "Au through openings in monolayer InSe (the opening changes)", "Au through sheets with one chalcogen vacancy in the upper face (the sheet changes)"], "method": "Plane-wave PAW DFT in our DFT code, with a smooth cutoff about 450 eV, Gaussian smearing of 0.01 eV, a dipole correction and a search for lower electronic states at each minimum and top. Structures, and every value that names no other method, are from r²SCAN+rVV10 on Γ alone, at its own lattice constant. The values of HSE06+rVV10, rev-vdW-DF2, RPBE are single points at those structures, and not their own minima or saddles. HSE06's rVV10 has our DFT code's own fitted damping. RPBE has no dispersion. Each value under energies includes the change that r²SCAN+rVV10 gave on a Γ-centred 3×3 k-mesh. The periodic cell is neutral, with one guest, and the sheet free-standing, with no substrate, metal film or field. Energies are static, with no zero-point or thermal terms, and with collinear spin and no spin–orbit coupling.", "search": "The learned potential PET-MAD-S 1.6 proposed the structures: it dropped the atom on up to ten spots of each face (or of one, where they're alike) and put it at 16 random places in the sheet, all within 2.9 Å of the defect's middle, and relaxed 5 ways through, of which 1 had its minima relaxed in DFT. The minima and tops given here were then relaxed in r²SCAN+rVV10, with every atom free and the cell fixed, the tops by a climbing elastic band. The atom was also dropped into the widest channel in r²SCAN+rVV10 itself. The path is the lowest over all those hops, which may be joined through copies by symmetry. Hops that looked far lower than the highest weren't climbed. No path was tried on which the atom stays behind in place of one of the sheet's, so a lower route may exist. The landings and the path were chosen on the coarser k-mesh. In choosing the deepest minimum, one more within 0.15 eV of the lowest was also compared on the finer one.", "lab_check": "The barriers are unchecked, as we found no measured one for a metal's passage through a known opening. Against related measurements, mostly on supported sheets or bulk crystals, r²SCAN+rVV10 missed two of our marks. Taking a top under the free atom's energy plus 0.3 eV as passable, it gave 4 of 5 reported outcomes (3 of them inferred with DFT's help), but not the only one that was blocked, Au at bilayer silica. For K on graphene it gave a binding 46% (0.46 eV) stronger, and a height just over 7% lower, than those on graphite, against marks of 25% and 7%. It met our marks on 6 bond lengths in graphene's holes (1.2% off on average; 4 are EXAFS fits of N-doped carbon powders) and on adatoms' sites and magnetism (5 of 6 right, but not Co's site).", "known_errors": "The search can miss a lower path or minimum. A second one, with other random starts and twice the effort, moved 5 of 58 random cases' barriers by over 0.1 eV: one down by 0.4 eV (53%), and four up by 8 to 14%. Another learned potential led DFT to a barrier over 0.1 eV lower in 2 of 27 (by 4 to 5%), and to such a deeper minimum in 1 of 28 (by 7% of its binding). Cells about twice as large moved 10 barriers by 0.05 eV on average (1.5% of their mean, but 45% of the smallest), and their binding energies by up to 7%, though the cases that depend most on the k-mesh weren't among them. In 4 cases VASP, on the same structures, differed by up to 0.02 eV in the barrier (at most 8%) and up to 0.13 eV in the binding energy (29% of that one).", "definitions": "A minimum counts if the guest has pulled none of the sheet's atoms from its place and lies within 3.7 Å of the defect's axis, or else only where no other was found. A landing is the lowest such one that an atom dropped from that side relaxed into, which can lie within the sheet, or at which the proposed paths stopped at over 3.2 Å from the middle on that side, if the way from there has the same top. A barrier is the path's top over that landing, so it leaves out the energy to get away again afterwards. The binding energy is the free atom's and the empty sheet's, less that of the deepest minimum that counts, which needn't lie on the path. A height is over the sheet's middle plane, as that lies about the atom. The solid metal is fcc Au. An atom is out of its place if it has lost over half of its bonds or, except at a landing, if the guest has taken its site. Such exchanges weren't searched for, and can lie much deeper.", "empty_sheet": {"cell": "In32Se31", "unstrained_lattice_constant_A": 4.007, "faces_are_alike": false, "widest_straight_channel_radius_to_the_nuclei_A": 2.16, "cell_moment_muB": {"r²SCAN+rVV10": 0.0, "HSE06+rVV10": 0.0, "rev-vdW-DF2": 0.0, "RPBE": 0.0}, "highest_filled_and_lowest_empty_level_from_the_upper_vacuum_eV": {"r²SCAN+rVV10": [-5.92, -4.2], "HSE06+rVV10": [-6.11, -4.07]}, "about": "This is the lowest form that was found from starts near the plain cut. One whose atoms have hopped to other sites could be lower.", "largest_move_as_the_opening_relaxed_A": 0.35}, "free_atom_moment_muB": {"r²SCAN+rVV10": 1.0, "HSE06+rVV10": 1.0, "rev-vdW-DF2": 1.0, "RPBE": 1.0}, "energies": {"barrier_from_above_eV": {"r²SCAN+rVV10": 2.25, "HSE06+rVV10": 2.15, "rev-vdW-DF2": 1.79, "RPBE": 1.64}, "barrier_from_below_eV": {"r²SCAN+rVV10": 0.03, "HSE06+rVV10": 0.08, "rev-vdW-DF2": 0.07, "RPBE": 0.15}, "binding_energy_eV": {"r²SCAN+rVV10": 3.26, "HSE06+rVV10": 2.97, "rev-vdW-DF2": 2.75, "RPBE": 1.87}, "top_over_the_free_atom_eV": {"r²SCAN+rVV10": -1.01, "HSE06+rVV10": -0.83, "rev-vdW-DF2": -0.96, "RPBE": -0.23}, "deepest_minimum_over_the_solid_metal_eV": {"r²SCAN+rVV10": 0.55}, "top_over_the_solid_metal_eV": {"r²SCAN+rVV10": 2.8}, "deepest_minimum_over_an_adatom_on_the_perfect_sheet_eV": {"r²SCAN+rVV10": -2.22, "HSE06+rVV10": -2.06, "rev-vdW-DF2": -1.72, "RPBE": -1.5}, "top_over_an_adatom_on_the_perfect_sheet_eV": {"r²SCAN+rVV10": 0.03, "HSE06+rVV10": 0.08, "rev-vdW-DF2": 0.08, "RPBE": 0.14}}, "agreement": {"barrier_from_above": "The 4 functionals span 0.61 eV (27% of r²SCAN+rVV10's value), and agree on the sign.", "binding_energy": "The 4 functionals span 1.39 eV (43% of r²SCAN+rVV10's value), and agree on the sign.", "top_over_the_free_atom": "The 4 functionals span 0.78 eV (77% of r²SCAN+rVV10's value), and agree on the sign."}, "rates": {"about": "log₁₀ of the passages a second of an atom at the upper landing, by Arrhenius's law with an assumed, and not calculated, attempt frequency of 10¹³ per second. It leaves out getting away on the far side, and the atom's leaving by easier ways.", "at_100_C": {"r²SCAN+rVV10": -17.4, "HSE06+rVV10": -16.0, "rev-vdW-DF2": -11.2, "RPBE": -9.1, "spread_in_decades": 8.2}, "at_400_C": {"r²SCAN+rVV10": -3.8, "HSE06+rVV10": -3.1, "rev-vdW-DF2": -0.4, "RPBE": 0.7, "spread_in_decades": 4.6}}, "landing_from_above": {"height_A": 2.46, "nearest_neighbours_A": {"In": [2.63, 2.66, 2.66]}, "guest_hirshfeld_moment_muB": 0.22, "guest_bader_charge_e": -0.57, "largest_move_of_a_sheet_atom_A": 0.56, "cell_moment_muB": {"r²SCAN+rVV10": 1.0, "HSE06+rVV10": 1.0, "rev-vdW-DF2": 1.0, "RPBE": 1.0}, "highest_filled_and_lowest_empty_level_from_the_upper_vacuum_eV": {"r²SCAN+rVV10": [-4.73, -4.28], "HSE06+rVV10": [-4.9, -4.17]}}, "landing_from_below": {"height_A": -4.32, "nearest_neighbours_A": {"Se": [2.75, 2.82, 2.82]}, "guest_hirshfeld_moment_muB": 0.45, "guest_bader_charge_e": -0.07, "largest_move_of_a_sheet_atom_A": 0.06, "cell_moment_muB": {"r²SCAN+rVV10": 1.0, "HSE06+rVV10": 1.0, "rev-vdW-DF2": 1.0, "RPBE": 1.0}, "highest_filled_and_lowest_empty_level_from_the_upper_vacuum_eV": {"r²SCAN+rVV10": [-4.9, -4.5], "HSE06+rVV10": [-4.93, -4.33]}}, "top_of_the_path": {"height_A": -3.95, "nearest_neighbours_A": {"Se": [2.52, 2.54], "In": [2.84]}, "guest_hirshfeld_moment_muB": 0.28, "guest_bader_charge_e": -0.08, "largest_move_of_a_sheet_atom_A": 0.22, "cell_moment_muB": {"r²SCAN+rVV10": 1.0, "HSE06+rVV10": 1.0, "rev-vdW-DF2": 1.0, "RPBE": 1.0}, "highest_filled_and_lowest_empty_level_from_the_upper_vacuum_eV": {"r²SCAN+rVV10": [-4.74, -4.47], "HSE06+rVV10": [-4.75, -4.35]}, "energy_of_bending_the_sheet_alone_eV": 0.28}, "path": {"about": "From above to below, in r²SCAN+rVV10, without the finer mesh. Energies count from the landing from above, and the images' include the smearing's entropy.", "steps": [{"minimum_eV": 0.0, "height_A": 2.46, "nearest_neighbours_A": {"In": [2.63, 2.66, 2.66]}}, {"hop": "not climbed, as it looked far lower than the highest"}, {"minimum_eV": 0.04, "height_A": 0.68, "nearest_neighbours_A": {"In": [2.64, 2.65, 2.7, 2.76]}}, {"hop": "climbed", "top_eV": 2.19, "images_height_A": [0.68, 0.65, 0.3, 0.34, -0.4, -3.01, -2.51, -3.95, -4.32], "images_eV": [0.04, 0.04, 0.59, 0.78, 1.23, 1.65, 2.03, 2.19, 2.11], "images_cell_moment_muB": [1.0, 1.0, 1.0, 1.0, 1.0, 1.0, 1.0, 1.0, 1.0]}, {"minimum_eV": 2.11, "height_A": -4.32, "nearest_neighbours_A": {"Se": [2.75, 2.82, 2.82]}}], "crosses_this_far_from_the_axis_A": 1.2}, "structures": {"about": "Cartesian positions in Å, from r²SCAN+rVV10, of the guest and of 24 of the sheet's atoms about its way.", "cell": [[16.03, 0.0, 0.0], [-8.015, 13.882, 0.0], [0.0, 0.0, 19.0]], "empty": ["In -1.70 0.98 1.35", "In -1.94 1.12 -1.46", "Se 0.00 0.00 -2.88", "Se -1.94 3.34 2.62", "Se -2.00 3.47 -2.66", "In 0.00 -1.97 1.35", "In 0.00 -2.24 -1.46", "Se 1.92 -3.35 2.62", "Se 2.01 -3.47 -2.66", "In 1.70 0.98 1.35", "In 1.94 1.12 -1.46", "Se 3.86 0.01 2.62", "Se 4.01 0.00 -2.66", "In 0.00 4.62 1.38", "In 0.00 4.64 -1.40", "Se 1.94 3.34 2.62", "Se 2.00 3.47 -2.66", "In 4.00 -2.31 1.38", "In 4.02 -2.32 -1.40", "In 3.98 4.58 1.42", "Se -3.86 0.01 2.62", "Se -4.01 0.00 -2.66", "Se -1.92 -3.35 2.62", "Se -2.01 -3.47 -2.66"], "landing_from_above": ["Au 0.08 0.05 2.49", "In -2.13 0.98 1.33", "In -2.01 1.14 -1.44", "Se 0.07 0.04 -2.62", "Se -1.96 3.32 2.63", "Se -2.00 3.48 -2.68", "In -0.21 -2.33 1.33", "In -0.01 -2.31 -1.44", "Se 1.90 -3.36 2.63", "Se 2.01 -3.46 -2.67", "In 2.18 1.25 1.46", "In 2.11 1.22 -1.35", "Se 4.14 0.01 2.72", "Se 4.04 0.01 -2.71", "In 0.02 4.57 1.39", "In 0.02 4.61 -1.40", "Se 2.08 3.57 2.72", "Se 2.03 3.50 -2.70", "In 3.97 -2.26 1.39", "In 4.00 -2.28 -1.39", "In 4.05 4.66 1.37", "Se -4.10 -0.06 2.73", "Se -4.02 -0.03 -2.70", "Se -2.09 -3.52 2.73", "Se -2.03 -3.46 -2.70"], "landing_from_below": ["Au 0.00 2.37 -4.37", "In -1.68 0.98 1.37", "In -1.95 1.12 -1.45", "Se 0.00 0.04 -2.91", "Se -1.95 3.34 2.61", "Se -1.98 3.47 -2.69", "In 0.00 -2.02 1.34", "In 0.00 -2.24 -1.49", "Se 1.92 -3.36 2.63", "Se 2.01 -3.49 -2.67", "In 1.68 0.98 1.37", "In 1.95 1.12 -1.45", "Se 3.85 0.02 2.61", "Se 4.01 0.00 -2.67", "In 0.00 4.63 1.39", "In 0.00 4.66 -1.39", "Se 1.95 3.34 2.61", "Se 1.98 3.47 -2.69", "In 4.00 -2.31 1.38", "In 4.02 -2.32 -1.40", "In 3.99 4.58 1.42", "Se -3.85 0.02 2.61", "Se -4.01 0.00 -2.67", "Se -1.92 -3.36 2.63", "Se -2.01 -3.48 -2.67"], "top_of_the_path": ["Au 0.87 1.92 -4.03", "In -1.63 1.02 1.34", "In -1.97 1.11 -1.47", "Se -0.14 -0.13 -2.97", "Se -1.93 3.36 2.62", "Se -1.95 3.47 -2.69", "In -0.01 -2.07 1.41", "In -0.01 -2.34 -1.45", "Se 1.95 -3.42 2.65", "Se 2.02 -3.53 -2.67", "In 1.54 1.04 1.34", "In 1.91 1.14 -1.50", "Se 3.76 0.05 2.53", "Se 3.98 0.01 -2.70", "In 0.00 4.68 1.41", "In -0.02 4.71 -1.38", "Se 1.95 3.40 2.60", "Se 2.06 3.68 -2.64", "In 3.97 -2.31 1.37", "In 4.00 -2.31 -1.41", "In 4.02 4.60 1.46", "Se -3.81 0.02 2.59", "Se -4.03 -0.02 -2.66", "Se -1.96 -3.41 2.68", "Se -2.03 -3.53 -2.68"]}, "run_times": ["relaxation with r²SCAN+rVV10 in our DFT code (4 atoms): 9 s on 8 vCPUs (AMD EPYC).", "starting structures, relaxed by the learned potential PET-MAD-S 1.6 (63 atoms): 28 s on 4 vCPUs (AMD EPYC).", "r²SCAN+rVV10 relaxations in our DFT code, with searches for lower electronic states, 23 runs (63 to 64 atoms): 47 to 362 s each on 16 vCPUs (AMD EPYC, Intel Xeon).", "a search for resting places and paths, by the learned potential PET-MAD-S 1.6 (64 atoms): 796 s on 8 vCPUs (AMD EPYC).", "r²SCAN+rVV10 climbing elastic band in our DFT code, with a search for lower electronic states at its top (64 atoms): 2,393 s on 16 vCPUs (Intel Xeon).", "single points in our DFT code, with searches for lower electronic states, by r²SCAN+rVV10, rev-vdW-DF2, RPBE, 6 runs (1 to 64 atoms): 32 to 1,027 s each on 16 vCPUs (AMD EPYC, Intel Xeon 6975P-C).", "HSE06+rVV10 single point in our DFT code, started from r²SCAN+rVV10's, with searches for lower electronic states, 5 runs (1 to 64 atoms): 14 to 26 s each on one H200.", "single points in our DFT code, with searches for lower electronic states, by r²SCAN+rVV10 (63 atoms): 54 s on 16 vCPUs (Intel Xeon).", "r²SCAN+rVV10 relaxation of the solid metal in our DFT code (1 atoms): 7 s on 8 vCPUs (AMD EPYC)."]}